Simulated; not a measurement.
{"formula": "Cs3Ca2Br4Cl3", "space_group": "Immm", "property": "spin–orbit splittings at the band edges", "method": {"name": "r²SCAN with spin–orbit coupling", "program": "dft", "known_error": "In our tests on 11 semiconductors with no atom heavier than tellurium, r²SCAN's split-off energies were typically 5% under the measured ones (in Carrier and Wei, arXiv:cond-mat/0403409), while its gaps are usually too narrow, and its spin splittings have had only one test against measurement (Sakano et al., arXiv:1205.3005)."}, "notes": ["The bands, and so the gap, were made self-consistent with spin–orbit coupling, with no atom moved.", "The crystal has an inversion, which with time reversal keeps every level twofold, so no band's spins are split.", "Coordinates of k are in the reciprocal axes of the conventional cell.", "The remaining notes are on the crystal's structure and ground state.", "The gap of a halide in r²SCAN+rVV10 is typically 25 to 35% too narrow, by our tests."], "values": {"r²SCAN_gap_without_the_coupling_eV": 5.47, "r²SCAN_gap_with_the_coupling_eV": 5.4, "valence_top_at": "zone-boundary point k = (0.5, 0.5, 0)", "conduction_bottom_at": "Γ", "valence_spin_splitting_meV": 0, "valence_spin_splitting_coefficient_α_eV_Å": 0, "conduction_spin_splitting_meV": 0, "conduction_spin_splitting_coefficient_α_eV_Å": 0}, "structure": {"cell": {"a": 5.362, "b": 5.638, "c": 28.581}, "sites": [["Cs", "2a", 0, 0, 0], ["Cs", "4i", 0, 0, 0.1807], ["Ca", "4i", 0, 0, 0.4053], ["Br", "4i", 0, 0, 0.3052], ["Br", "4j", 0.5, 0, 0.0915], ["Cl", "2c", 0.5, 0.5, 0], ["Cl", "4j", 0.5, 0, 0.407]], "relaxed_in": "r²SCAN+rVV10", "starting_structure": "a calculated one from the Alexandria database"}, "ground_state": {"method": "r²SCAN+rVV10", "program": "dft", "energy_above_hull_meV_per_atom": 8, "magnetic_order": "none"}, "notes_on_the_results": {"notes": ["Without the coupling, the valence edge at the zone-boundary point k = (0.5, 0.5, 0) has three levels within 170 meV. With it, the second pair of levels there lies 57 meV lower than the first, and the third 215 meV lower. The closest fit to one threefold level has a split-off energy of 128 meV. That doesn't count as a value, since without the coupling another level lies only 75 meV beyond them, and may be among those pairs.", "Without the coupling, the conduction edge isn't a threefold level that lies clear of the other bands, so it gets no split-off energy."]}, "run_times": {"this_property": ["r²SCAN single point, 2 runs (12 atoms): 6 s (25 k-points) and 10 s (96 k-points) on 4 vCPUs (AMD EPYC).", "r²SCAN single point with band energies (12 atoms, 25 k-points, bands at 47 k-points): 4 s on 16 vCPUs (AMD EPYC).", "r²SCAN single point with band energies (12 atoms, 25 k-points, bands at 9 k-points): 9 s on 4 vCPUs (AMD EPYC).", "r²SCAN+SOC single point with band energies (12 atoms, 25 k-points, with a search for the band edges over many further k-points): 22 s on 16 vCPUs (Intel Xeon).", "Together these used 8.6 vCPU-minutes."]}}